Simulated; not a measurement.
{"formula": "Sc4Ni2RhGa", "space_group": "R-3m", "property": "magnetic moments under pressure", "method": {"name": "r²SCAN, from cells of slightly less and more volume with the shape and atoms relaxed, at 0 K", "program": "dft", "known_error": "In our tests of r²SCAN on three strongly magnetic metals, the net moment's fall with pressure was within 12% of the measured one in two of them, but three times too small in YFe₂, and in 29 crystals whose d ln m/d ln V was 1 or more, another meta-GGA found no magnetic order in half, and typically differed by a factor of two in the rest."}, "caution": "The crystal's structure or ground state is in some doubt; see the notes after the results.", "structure": {"cell": {"a": 4.546, "c": 22.371}, "sites": [["Sc", "6c", 0, 0, 0.1217], ["Sc", "6c", 0, 0, 0.3726], ["Ni", "6c", 0, 0, 0.2485], ["Rh", "3a", 0, 0, 0], ["Ga", "3b", 0, 0, 0.5]], "relaxed_in": "r²SCAN", "starting_structure": "a calculated one from the Alexandria database"}, "values": {"log_moment_slope_with_log_volume": 6.23, "hydrostatic_bulk_modulus_GPa": 112}, "ground_state": {"method": "r²SCAN", "program": "dft", "energy_above_hull_meV_per_atom": 31, "magnetic_order": "antiferromagnetic"}, "notes_on_the_results": {"notes": ["With 2% less and more volume (steps of 0.02 in ln V), and the shape and atoms relaxed, in the same magnetic order, the pressure changes by +2.34 and −2.16 GPa, which is a bulk modulus of 112 GPa. Each 1% of volume changes a by 0.33% and c by 0.34%.", "The integral of the spin density's size, which is 0.15 μB per atom, changes by −13.21% when squeezed and by +11.73% when stretched, so d ln m/d ln V is 6.23.", "The remaining notes are on the crystal's structure and ground state.", "Only some starts reach its moments, and DFT often gives such a metal moments that the real one lacks, so this one's may not be real."]}, "run_times": {"this_property": ["r²SCAN relaxation in a fixed cell, 5 runs (8 atoms, 864 k-points, spin-polarised): from 20 s (1 step) to 71 s (3 steps) on 16 vCPUs (Intel Xeon), summing to 4.4 min."]}}